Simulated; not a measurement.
{"material": "amorphous W₇₄Ni₂₆", "nominal_atomic_percent": {"Ni": 26.0, "W": 74.0}, "how_its_cells_were_made": "The learned potential PET-MAD-S 1.6 cooled 6 melts of about 100 atoms (starting temperature 2700 to 3100 K) at 22 to 65 K/ps, with its pressure corrected to DFT's, to 45% of their starting temperature, and then to 300 K in a few ps. VASP, in r²SCAN at one k-point, without spin, then relaxed each glass's atoms and volume at 0 K. So fast a quench leaves more disorder than a real glass has, and the composition may really crystallise or unmix.", "cell": "Number 6 of 6. One cell's values scatter about the glass's.", "atoms_in_the_cell": {"Ni": 26, "W": 74}, "structure": {"method": "A learned potential's quench, relaxed in r²SCAN by VASP.", "cubic_cell_side_angstrom": 11.395, "positions_angstrom": {"Ni": [[4.94, 2.93, 9.37], [6.65, 10.14, 9.69], [4.4, 4.5, 11.23], [2.42, 4.48, 5.84], [3.95, 5.82, 3.02], [5.6, 4.51, 7.54], [6.93, 7.69, 9.04], [10.63, 3.14, 5.11], [1.68, 5.33, 11.2], [10.1, 3.15, 2.19], [3.3, 11.14, 7.35], [8.68, 2.2, 6.37], [10.63, 1.47, 7.73], [0.03, 2.2, 10.0], [1.69, 6.17, 2.22], [4.52, 7.58, 4.57], [10.55, 1.32, 0.59], [2.39, 8.68, 7.33], [0.72, 4.27, 9.32], [9.81, 9.57, 2.13], [6.77, 8.61, 4.43], [0.56, 3.31, 0.66], [5.13, 8.23, 10.85], [9.08, 1.89, 9.94], [0.92, 3.29, 7.07], [6.11, 6.11, 0.84]], "W": [[5.46, 8.07, 2.17], [2.7, 3.78, 1.69], [1.74, 0.92, 0.18], [7.21, 2.76, 8.19], [5.97, 1.19, 3.03], [0.66, 1.72, 2.8], [10.22, 0.73, 5.29], [2.55, 9.86, 5.1], [6.64, 6.01, 3.77], [3.62, 6.68, 0.71], [9.85, 9.97, 6.94], [0.99, 4.34, 3.67], [9.5, 0.57, 2.75], [7.29, 8.65, 0.24], [6.78, 3.89, 10.9], [0.84, 10.77, 7.09], [9.08, 9.63, 4.41], [2.6, 2.96, 10.47], [6.45, 6.88, 6.52], [11.07, 5.53, 5.75], [7.36, 9.33, 7.15], [4.64, 2.02, 0.75], [8.37, 0.17, 8.3], [5.29, 6.01, 9.52], [0.48, 10.39, 1.15], [9.76, 3.95, 10.99], [8.82, 7.23, 5.25], [7.8, 1.99, 1.13], [8.17, 2.78, 3.88], [3.26, 9.65, 0.54], [1.77, 1.43, 8.5], [9.55, 7.01, 7.66], [3.55, 2.83, 3.92], [1.57, 1.39, 5.43], [1.14, 6.26, 7.66], [0.22, 8.55, 8.77], [0.19, 8.3, 5.82], [4.85, 10.09, 3.53], [6.64, 1.16, 10.25], [8.07, 4.66, 1.72], [5.62, 10.85, 0.64], [2.75, 7.27, 9.58], [3.85, 2.46, 6.99], [3.9, 6.67, 7.14], [8.04, 4.68, 6.05], [8.36, 6.35, 11.04], [8.78, 11.02, 0.01], [0.38, 10.49, 3.84], [4.56, 9.22, 8.7], [2.91, 0.36, 2.69], [2.14, 6.8, 4.9], [2.51, 8.52, 2.84], [10.8, 6.25, 9.89], [5.77, 0.48, 7.68], [7.89, 5.23, 8.75], [11.11, 7.58, 3.26], [8.38, 7.38, 2.36], [10.09, 4.01, 7.89], [10.87, 11.17, 9.68], [8.96, 9.01, 9.46], [4.37, 0.59, 5.21], [5.59, 3.84, 2.45], [2.07, 10.14, 9.58], [4.78, 4.94, 5.26], [4.07, 0.39, 9.85], [6.13, 2.64, 5.54], [1.28, 7.82, 0.36], [7.38, 10.31, 2.48], [10.75, 5.7, 1.31], [3.1, 4.55, 8.49], [4.96, 9.42, 6.17], [7.4, 0.08, 5.25], [10.23, 8.35, 0.16], [9.61, 5.13, 3.7]]}}, "density": {"method": "The volume that VASP's r²SCAN gave after the learned potential's quench.", "known_error": "Against 31 measured amorphous metals it was 3% high on average, and its root-mean-square error in a change was 9%.", "g_per_cm3": 17.0}, "resistivity": {"method": "Calculated by the Kubo–Greenwood formula, in r²SCAN without spin, by our plane-wave PAW DFT code, at 500 eV on a shifted 3×3×3 mesh. The formula's delta function is broadened to a half-width of 0.1 eV at 1/e of its height. The conductivity is averaged over the axes. The structure is VASP's relaxed one, with no thermal motion, so the temperature enters only by the Fermi function. Spin–orbit coupling, localisation beyond the cell, and a real sample's impurities, voids and surfaces are left out.", "known_error": "It narrowly missed our bar on 93 measured amorphous metals with under 40% of Mn, Fe and Co. It was about 10% low on average, and the root-mean-square error of the logarithm was 26% (32% among films), against 53% for one constant. By a split made afterwards, the 71 that are based on transition metals give 21% against 28%, with 83% of clearly different pairs in the right order, where our bar is 85%. All ten that measure over 300 µΩ cm came out at 0.4 to 0.7 of that. Only one of the 93 held nitrogen, and none was a boride or phosphide of an early transition metal.", "at_300_k_microohm_cm": 141.0, "at_other_broadenings_microohm_cm": {"0.05 eV": 139.0, "0.2 eV": 137.0, "0.4 eV": 131.0}, "notes_on_the_results": {"cautions": ["Among the checked alloys that were calculated at 100 to 200 µΩ cm, one constant did as well as this method (22%), so a small difference from another such alloy may not be real."]}}, "density_of_states": {"method": "Our sums over the same levels, in r²SCAN without spin, by our plane-wave PAW DFT code, each broadened by exp(−x²/s²) with s = 0.15 eV, and counting both spins.", "known_error": "It wasn't checked against measurements. A measured Sommerfeld coefficient is larger than the bare one, by the electrons' coupling to vibrations and spins.", "at_the_fermi_level_per_ev_and_atom": 0.75}, "run_times": ["r²SCAN ground state and Kubo–Greenwood sums in our DFT code (100 atoms): 283 s on 16 vCPUs (AMD EPYC)."]}